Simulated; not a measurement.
{"formula": "HgCd3S4", "space_group": "P-43m", "property": "point defect", "of": {"defect": "F on S's site"}, "method": {"name": "HSE06 supercell at one k-point, with the atoms held where r²SCAN+rVV10 left them after a search in PBEsol, and corrected for its size", "program": "VASP 6.6.1, with our DFT code for the band gap and the permittivities, and pydefect 0.10.1 for the correction", "known_error": "Twenty donors' levels were 0.13 eV from measured ones on average, but the eight deeper than 0.1 eV were 0.3 off and the worst 1.2."}, "notes": ["Charges from +1 to −1 were calculated, in a supercell of 48 atoms whose images lie 10.2 Å apart. There, at one mean-value k-point, away from Γ, VASP relaxed twelve defect structures with PBEsol, and then, with r²SCAN+rVV10, the best at each charge that the defect held. A relaxation stops, often at its first step in the second functional, once it is predicted to gain under 4 meV more in the first or 8 meV in the second, and that gain is counted. One that runs out of steps may have up to 50 meV left. The size correction (after Kumagai and Oba) uses a static permittivity of 11.4.", "VASP then ran HSE06 on three of the defect's structures and on the perfect cell, with the atoms held. Those are the states that were stable in r²SCAN or might become so, and the hybrid hasn't tested any other charge. The valence-band top is the perfect cell's highest level, moved by r²SCAN's step from its k-point to the true top, and the gap of 1.7 eV is HSE06's by our DFT code. These values leave out spin–orbit coupling, which hardly changes the ground state's gap.", "Only the nearest neighbours are listed, so longer bonds may be left out.", "A shallow level's depth isn't the hybrid's own, since the model takes its mass and permittivity from the study in r²SCAN.", "The remaining notes are on the crystal's structure and ground state.", "Without spin–orbit coupling, a narrow gap in r²SCAN+rVV10 of a compound of Sb, Te, Hg or Tl can be too wide as well as too narrow."], "structure": {"cell": {"a": 5.861}, "sites": [["Hg", "1a", 0, 0, 0], ["Cd", "3c", 0, 0.5, 0.5], ["S", "4e", 0.2518, 0.2518, 0.2518]], "relaxed_in": "r²SCAN+rVV10", "starting_structure": "a calculated one from the Alexandria database"}, "values": {"host_band_gap_eV": 1.66, "stable_charges": [1, 0], "transition_levels": [{"charges": "+1/0", "above_valence_band_eV": 1.65, "below_conduction_band_eV": 0.01, "kind": "shallow donor"}]}, "ground_state": {"method": "r²SCAN+rVV10", "program": "our DFT code", "energy_above_hull_meV_per_atom": 15, "magnetic_order": "none"}, "notes_on_the_results": {"notes": ["As the Fermi level rises through the gap, the defect's charge goes from +1 to 0. (+1/0) is shallow: no deeper state of its electron was found, and a hydrogen-like model with a calculated band mass of 0.13 free-electron masses binds it by roughly 0.014 eV. No negative state was found to be stable in the gap (though the crossing (+1/−1) lies only 0.17 eV inside the conduction band).", "Counting from the valence-band top, the study from r²SCAN+rVV10's energies, in the same gap, has (+1/−1) at 1.57 eV.", "At a charge of +1, it has 3 Cd at 2.35 Å, where S had 3 Cd at 2.53 Å and 1 Hg at 2.56 Å (of which 1 Hg is now 3.59 Å away), and lies 0.5 Å off the site."]}, "run_times": {"this_property": ["Our DFT code, r²SCAN single point, 2 runs (8 atoms): 5 s (54 k-points) and 10 s (256 k-points) on 4 vCPUs (AMD EPYC).", "Our DFT code, r²SCAN single point with band energies, 3 runs (8 atoms): from 6 s (5×5×5 k-mesh, bands at 4 k-points) to 8 s (54 k-points, bands at 19 k-points) on 4 vCPUs (AMD EPYC), summing to 21 s.", "Our DFT code, HSE06 single point (8 atoms, 5×5×5 k-mesh): 24 s on 16 vCPUs (AMD EPYC).", "Our DFT code, r²SCAN DFPT Γ-point phonons, permittivity and Born charges with their ground state (8 atoms, 108 k-points, 500-point k-mesh for the density and further k-points of its own for the field's response): 48 s on 16 vCPUs (AMD EPYC).", "pydefect, finite-size charge corrections, 13 runs: 2 to 3 s each on 4 vCPUs, summing to 27 s.", "Its runs, timed or not, include those on the perfect crystal, and the semilocal search for the defect's structures."]}}